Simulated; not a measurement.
{"material": "amorphous SiO₂/largely crystalline HfO₂ with an oxide layer of 75% La and 25% Li", "family": "dipole layers between amorphous silica and largely crystalline hafnia", "design": {"dopant": "La", "codopant": "Li", "share": 25}, "added_cations_1e14_per_cm2": {"La": 5.44, "Li": 1.81}, "method": "Learned potentials made this structure. NEP89 quenched the two films, and PET-MAD relaxed them, and then, with every mass set to 25 u, melted the middle of the stack at 5000 K, held it at 3200 K for 4.5 ps, cooled it to 1400 K in 9 ps and then to 100 K, and relaxed it. r²SCAN at 500 eV (PAW, Γ point, dipole correction) then relaxed it for up to 12 steps, towards 0.12 eV/Å. Atoms tagged 0 stayed where the potentials put them, and those tagged 2 moved as one body. The undoped stacks' and crystalline oxides' values were calculated beforehand in the DFT code, with the same PAW files. A threshold shift is the vacuum step of a blank, which is the same stack with a layer of HfO₂, less this stack's.", "check_against_measurements": "This method missed its check: for six elements, differences between mean shifts were 0.32 V off, where 0.25 was allowed and predicting no change gives 0.44. That supports a large change's direction, and not its size. The other quantities are unchecked. No measured shift was compared for Li.", "limits": "There is no silicon channel, gate metal or fixed charge, and the layer was put at the interface by hand. The potentials have no explicit long-range electrostatics. PET-MAD's energies favour large dipoles more than r²SCAN's do, so it probably exaggerates differences between layers. The slab's free faces can set its gap. The melt's height is fixed by an assumed volume for each oxide, which the added thickness mostly repeats.", "note": "This is one small glass. Its step scatters from glass to glass by 0.6 to 1.2 V, depending on the layer, so only the mean of many is a prediction. A state's shares are as the DFT code divides it among the atoms, and another division would give other shares.", "zero_of_the_shifts": "The blank only adds HfO₂ to HfO₂, which should shift nothing, yet its vacuum step lies 0.26 ± 0.05 V from that of the stack with no layer, for an unknown cause. So the zero of these shifts is unsure by about that much, and those from the blank were mostly more negative than the measured ones.", "threshold_shift_of_all_cells_V": {"mean": -0.738, "standard_error": 0.068, "cells": 127, "mean_from_the_stack_with_no_layer": -0.471}, "r2SCAN": {"vacuum_step_hafnia_less_silica_eV": -2.15, "slab_gap_eV": 3.755, "highest_filled_state_shares": {"O": 0.93, "Si": 0.04, "Hf": 0.0, "La": 0.01, "Li": 0.01}, "lowest_empty_state_shares": {"O": 0.06, "Si": 0.0, "Hf": 0.0, "La": 0.94, "Li": 0.0}, "threshold_shift_V": 0.761, "largest_force_left_eV_per_angstrom": 0.532, "dopants": {"La": {"effective_coordination_number": 4.61, "oxygen_bond_angstrom": 2.372, "share_of_its_oxygens_on_Si": 0.75, "share_of_its_oxygens_on_Hf": 0.38}, "Li": {"effective_coordination_number": 3.81, "oxygen_bond_angstrom": 2.002, "share_of_its_oxygens_on_Si": 1.0, "share_of_its_oxygens_on_Hf": 0.0}}, "Si_O_Si_bridges": 38, "oxygens_on_one_Si": 20, "O_O_bonds": 0}, "structure_from_the_learned_potentials": {"cell_angstrom": [10.5, 10.5, 29.0], "elements": "O O O Si O O Si Si O O O O O O Si O O Si Si O O O Si O O Si Si Si Si O O O Si Si O O O O O O O O O Si O Si O O O O O O Si Si Si O Si O Si O Si O O Si O Si Si O O O O O O O Hf O O O Hf O O O Hf O O O O Hf Hf Hf O Hf Hf Hf O Hf Hf O Hf O Hf Hf O O O Hf Hf O O O O O Hf O O O Hf O O O Hf Hf O Hf O Hf Hf O O O O O O O O O Hf O O O O O O O La La La Li O La O La O O O Li O O O O O La", "tags": "001010111011001110000110000011110101011110001100110011000111111100001100212122211211121222112121112111212212211112122212222121111112221122221212111111111111111111", "positions_angstrom": [[1.993, 1.491, 8.943], [4.124, 2.274, 7.546], [2.232, 8.644, 12.356], [9.264, 4.665, 6.022], [9.373, 1.196, 11.394], [5.684, 2.677, 5.514], [4.672, 10.071, 9.593], [3.162, 3.59, 11.501], [8.728, 9.437, 10.35], [8.797, 4.752, 7.576], [6.116, 4.499, 12.941], [0.783, 5.78, 9.766], [2.145, 7.383, 8.006], [10.11, 0.345, 8.698], [7.479, 9.087, 9.348], [0.904, 10.499, 11.013], [3.378, 3.495, 9.881], [0.971, 0.713, 7.935], [4.201, 2.12, 5.94], [4.209, 0.537, 5.578], [8.827, 8.846, 6.031], [4.199, 2.563, 12.262], [9.883, 0.066, 10.308], [0.707, 1.694, 6.652], [6.186, 9.282, 6.011], [2.077, 8.446, 6.773], [9.853, 7.606, 6.341], [4.667, 9.713, 6.399], [5.151, 1.304, 11.854], [4.806, 7.861, 15.941], [10.034, 7.59, 15.504], [6.078, 9.443, 10.087], [0.854, 7.152, 8.97], [9.838, 5.929, 15.179], [7.365, 2.613, 7.645], [1.653, 3.269, 11.956], [4.688, 10.034, 7.987], [3.302, 9.372, 10.087], [8.18, 5.831, 11.131], [0.863, 8.323, 10.071], [4.898, 0.145, 12.924], [10.065, 7.369, 7.967], [2.804, 2.816, 5.367], [7.881, 3.848, 8.563], [6.748, 1.704, 11.867], [8.238, 1.516, 12.569], [1.689, 9.894, 7.378], [1.978, 3.761, 7.644], [7.339, 7.481, 9.165], [5.652, 6.398, 11.06], [3.549, 8.567, 6.098], [7.71, 10.076, 8.034], [4.575, 6.383, 15.289], [6.998, 6.179, 10.115], [2.926, 2.761, 8.513], [8.186, 3.61, 5.348], [1.425, 3.113, 6.259], [4.701, 1.023, 10.309], [1.718, 0.174, 16.19], [8.236, 0.439, 13.781], [5.126, 5.65, 12.41], [8.589, 3.017, 13.065], [3.617, 5.062, 12.076], [1.931, 9.186, 10.908], [9.304, 6.249, 5.605], [7.235, 2.443, 6.023], [7.643, 9.903, 6.424], [7.726, 0.898, 5.732], [6.704, 4.888, 9.123], [8.672, 3.391, 9.881], [0.268, 4.088, 5.688], [0.856, 7.983, 5.79], [8.326, 4.899, 23.599], [9.45, 8.403, 20.017], [1.782, 3.146, 23.223], [1.636, 4.881, 19.722], [8.324, 1.4, 23.595], [0.31, 10.148, 21.838], [9.697, 8.397, 22.124], [4.019, 3.285, 17.861], [3.009, 5.89, 15.282], [0.308, 3.149, 21.836], [5.483, 8.292, 17.962], [9.462, 10.069, 18.023], [9.395, 3.134, 18.032], [3.033, 10.154, 21.64], [1.673, 8.496, 19.805], [1.782, 10.147, 23.225], [1.783, 6.646, 23.219], [7.033, 6.647, 23.227], [9.375, 4.87, 19.942], [2.771, 3.15, 19.531], [4.449, 8.399, 22.122], [2.996, 10.161, 19.477], [3.077, 8.399, 23.591], [8.105, 10.125, 19.572], [7.987, 6.65, 19.524], [6.676, 6.592, 17.946], [7.029, 3.147, 23.224], [1.398, 3.183, 17.852], [7.984, 3.176, 19.48], [0.16, 4.974, 18.272], [0.634, 1.398, 23.651], [9.428, 6.705, 18.127], [3.077, 4.897, 23.59], [9.696, 1.397, 22.124], [0.104, 1.493, 18.256], [5.885, 8.401, 23.652], [5.558, 3.146, 21.834], [4.428, 10.198, 17.926], [9.386, 1.397, 19.963], [1.637, 1.35, 19.583], [5.359, 1.646, 17.899], [3.035, 6.649, 21.636], [4.144, 6.615, 18.085], [5.561, 6.649, 21.837], [4.444, 1.397, 22.124], [0.636, 4.9, 23.649], [2.868, 1.304, 15.995], [8.284, 10.148, 21.64], [7.032, 10.148, 23.224], [9.694, 4.898, 22.124], [8.327, 8.397, 23.597], [5.449, 4.985, 18.265], [0.636, 8.395, 23.65], [2.806, 6.667, 19.545], [0.253, 8.319, 18.424], [6.811, 9.41, 16.791], [0.33, 5.0, 16.175], [4.167, 1.464, 19.886], [6.868, 4.906, 19.8], [8.283, 6.648, 21.641], [0.311, 6.647, 21.83], [5.884, 4.897, 23.648], [6.912, 8.529, 19.515], [1.411, 6.704, 18.02], [4.448, 4.897, 22.12], [5.883, 1.397, 23.65], [3.03, 3.143, 21.636], [3.075, 1.399, 23.599], [4.169, 4.847, 19.962], [8.28, 3.151, 21.64], [4.203, 8.44, 19.897], [5.563, 10.148, 21.831], [10.118, 4.668, 11.323], [1.691, 7.428, 14.083], [8.694, 9.659, 15.644], [7.3, 3.779, 11.532], [1.628, 10.005, 17.744], [4.675, 10.192, 15.062], [5.736, 1.576, 15.971], [7.042, 3.667, 14.887], [0.031, 5.791, 13.696], [5.304, 5.094, 16.004], [2.077, 9.489, 15.19], [0.855, 1.63, 11.94], [6.64, 3.331, 17.863], [4.9, 6.671, 13.693], [0.251, 0.918, 16.179], [6.924, 1.218, 19.19], [8.342, 5.398, 15.327], [2.469, 3.696, 15.863]]}, "structure_after_r2SCAN": {"cell_angstrom": [10.5, 10.5, 29.0], "elements": "O O O Si O O Si Si O O O O O O Si O O Si Si O O O Si O O Si Si Si Si O O O Si Si O O O O O O O O O Si O Si O O O O O O Si Si Si O Si O Si O Si O O Si O Si Si O O O O O O O Hf O O O Hf O O O Hf O O O O Hf Hf Hf O Hf Hf Hf O Hf Hf O Hf O Hf Hf O O O Hf Hf O O O O O Hf O O O Hf O O O Hf Hf O Hf O Hf Hf O O O O O O O O O Hf O O O O O O O La La La Li O La O La O O O Li O O O O O La", "tags": "001010111011001110000110000011110101011110001100110011000111111100001100212122211211121222112121112111212212211112122212222121111112221122221212111111111111111111", "positions_angstrom": [[1.993, 1.491, 8.943], [4.124, 2.274, 7.546], [2.409, 8.56, 12.21], [9.264, 4.665, 6.022], [9.397, 1.29, 11.264], [5.684, 2.677, 5.514], [4.703, 10.157, 9.566], [3.111, 3.636, 11.531], [8.71, 9.44, 10.363], [8.797, 4.752, 7.576], [6.049, 4.645, 12.688], [0.814, 5.794, 9.772], [2.145, 7.383, 8.006], [10.11, 0.345, 8.698], [7.46, 9.118, 9.339], [0.873, 10.475, 11.084], [3.246, 3.509, 9.918], [0.971, 0.713, 7.935], [4.201, 2.12, 5.94], [4.209, 0.537, 5.578], [8.827, 8.846, 6.031], [4.178, 2.574, 12.212], [9.884, 0.049, 10.293], [0.707, 1.694, 6.652], [6.186, 9.282, 6.011], [2.077, 8.446, 6.773], [9.853, 7.606, 6.341], [4.667, 9.713, 6.399], [5.232, 1.46, 11.632], [4.676, 8.197, 15.528], [9.832, 7.95, 15.195], [6.08, 9.492, 10.106], [0.854, 7.152, 8.97], [9.586, 6.319, 14.757], [7.365, 2.613, 7.645], [1.666, 3.346, 12.252], [4.688, 10.034, 7.987], [3.289, 9.567, 10.049], [8.109, 5.947, 10.998], [0.863, 8.369, 10.024], [5.122, 0.17, 12.566], [10.065, 7.369, 7.967], [2.804, 2.816, 5.367], [7.881, 3.848, 8.563], [6.777, 2.0, 11.627], [8.246, 1.763, 12.334], [1.689, 9.894, 7.378], [1.978, 3.761, 7.644], [7.294, 7.542, 9.018], [5.538, 6.486, 10.779], [3.549, 8.567, 6.098], [7.71, 10.076, 8.034], [4.54, 6.664, 14.908], [6.941, 6.243, 9.953], [2.926, 2.761, 8.513], [8.186, 3.61, 5.348], [1.425, 3.113, 6.259], [4.791, 1.192, 10.094], [1.44, 0.628, 15.616], [8.133, 0.688, 13.525], [5.066, 5.801, 12.168], [8.642, 3.22, 12.895], [3.569, 5.131, 11.994], [1.951, 9.216, 10.848], [9.304, 6.249, 5.605], [7.235, 2.443, 6.023], [7.643, 9.903, 6.424], [7.726, 0.898, 5.732], [6.685, 4.886, 9.055], [8.66, 3.447, 9.891], [0.268, 4.088, 5.688], [0.856, 7.983, 5.79], [8.099, 5.206, 23.024], [9.228, 8.733, 19.41], [1.555, 3.454, 22.648], [1.444, 5.199, 19.177], [8.097, 1.707, 23.019], [0.084, 10.455, 21.262], [9.47, 8.704, 21.549], [3.892, 3.547, 17.331], [2.995, 6.055, 14.909], [0.082, 3.456, 21.26], [5.25, 8.606, 17.662], [9.316, 10.394, 17.411], [9.194, 3.451, 17.46], [2.807, 10.462, 21.064], [1.454, 8.824, 19.172], [1.556, 10.455, 22.65], [1.556, 6.953, 22.643], [6.807, 6.954, 22.651], [9.186, 5.153, 19.405], [2.603, 3.47, 18.928], [4.222, 8.706, 21.546], [2.735, 10.507, 18.906], [2.85, 8.707, 23.016], [7.825, 10.374, 18.894], [7.78, 6.943, 18.993], [6.47, 6.957, 17.462], [6.803, 3.454, 22.648], [1.212, 3.508, 17.298], [7.79, 3.446, 18.922], [-0.029, 5.259, 17.761], [0.407, 1.706, 23.076], [9.231, 6.974, 17.608], [2.85, 5.204, 23.014], [9.47, 1.705, 21.548], [-0.09, 1.813, 17.722], [5.659, 8.708, 23.076], [5.332, 3.454, 21.258], [4.17, 10.49, 17.378], [9.172, 1.682, 19.374], [1.432, 1.684, 19.055], [5.187, 1.911, 17.405], [2.808, 6.956, 21.06], [3.959, 6.91, 17.586], [5.334, 6.956, 21.262], [4.217, 1.704, 21.548], [0.409, 5.207, 23.074], [2.658, 1.687, 15.401], [8.058, 10.455, 21.065], [6.805, 10.455, 22.648], [9.468, 5.205, 21.549], [8.1, 8.705, 23.022], [5.268, 5.262, 17.735], [0.409, 8.702, 23.074], [2.568, 6.97, 18.972], [0.015, 8.616, 17.818], [6.744, 9.868, 16.903], [0.045, 5.317, 15.674], [3.952, 1.752, 19.336], [6.68, 5.179, 19.246], [8.056, 6.955, 21.066], [0.084, 6.954, 21.254], [5.658, 5.205, 23.073], [6.66, 8.749, 19.223], [1.214, 7.012, 17.421], [4.221, 5.204, 21.544], [5.656, 1.704, 23.074], [2.803, 3.45, 21.061], [2.849, 1.706, 23.024], [3.958, 5.145, 19.411], [8.054, 3.458, 21.064], [3.968, 8.765, 19.359], [5.336, 10.456, 21.255], [10.05, 4.799, 11.304], [1.572, 7.71, 14.023], [8.322, 9.845, 15.247], [7.213, 3.966, 11.3], [1.396, 10.44, 17.145], [4.316, 10.473, 14.588], [5.641, 1.671, 15.501], [6.959, 3.883, 14.657], [-0.105, 6.21, 13.333], [5.34, 5.438, 15.605], [1.732, 9.964, 14.584], [0.842, 1.673, 11.889], [6.487, 3.603, 17.281], [4.903, 6.937, 13.34], [0.037, 1.446, 15.598], [6.695, 1.582, 18.778], [8.095, 5.833, 14.814], [1.942, 3.913, 15.007]]}, "run_times": ["melt and quench of 2 cells with the learned potential PET-MAD, 64 runs (162 atoms): 2,010 to 5,324 s each on 4 vCPUs (AMD EPYC, Intel Xeon).", "r²SCAN relaxation, 127 runs (162 atoms): 122 to 1,111 s each on 16 vCPUs (AMD EPYC, Intel Xeon).", "HSE06 single point, 4 runs (162 atoms): 418 to 564 s each on 16 vCPUs (AMD EPYC)."]}